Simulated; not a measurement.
{"formula": "ZnC2O4·4H2O", "space_group": "P3_121", "property": "refractive index and optical absorption", "method": {"name": "r²SCAN+rVV10 by independent particles, moved to HSE06's gap, without excitons, local fields, phonons or spin–orbit coupling", "program": "dft", "known_error": "In our tests on 54 crystals with direct gaps over 1.2 eV, it missed the refractive index measured below the gap by 3% on average, while Abbe numbers were about a quarter too high, and absorption near the edge was often only half the measured."}, "notes": ["Local fields would lower the index and the absorption most for light polarised perpendicular to its chains.", "Coordinates of k are in the reciprocal axes of the conventional cell.", "The remaining notes are on the crystal's structure and ground state.", "The gap in r²SCAN+rVV10 is typically 20 to 30% too narrow, by our tests."], "caution": "The crystal's structure or ground state is in some doubt; see the notes after the results.", "values": {"refractive_index_at_long_wavelengths": 1.51, "electronic_permittivity": 2.29, "refractive_index_at_589_nm": 1.53, "refractive_index_at_589_nm_by_polarisation": {"across c": 1.52, "along c": 1.53}, "birefringence_at_long_wavelengths": 0.007, "birefringence_at_589_nm": 0.008, "abbe_number": 61, "onset_of_direct_absorption_at_1_per_μm_eV": 5.39, "onset_above_band_gap_eV": 0.18, "onset_of_direct_absorption_at_10_per_μm_eV": 6.54, "direct_absorption_at_589_nm_per_μm": 0, "efficiency_of_an_ideal_solar_cell_0.5_μm_thick_by_direct_absorption_percent": 0.0}, "structure": {"cell": {"a": 7.239, "c": 11.733}, "sites": [["Zn", "3a", 0.3029, 0, "1/3"], ["H", "6c", 0.0159, 0.4719, 0.2887], ["H", "6c", 0.0094, 0.2547, 0.2882], ["H", "6c", 0.1391, 0.5217, 0.8556], ["H", "6c", 0.2027, 0.6952, 0.754], ["C", "3b", 0.7483, 0, "5/6"], ["C", "3b", 0.9632, 0, "5/6"], ["O", "6c", -0.0658, 0.3256, 0.3178], ["O", "6c", 0.0241, 0.8919, 0.4365], ["O", "6c", 0.1245, 0.7305, 0.2343], ["O", "6c", 0.1096, 0.5459, 0.7781]], "relaxed_in": "r²SCAN+rVV10", "starting_structure": "a measured one from the Crystallography Open Database"}, "ground_state": {"method": "r²SCAN+rVV10", "program": "dft", "energy_above_hull_meV_per_atom": 41, "magnetic_order": "none"}, "notes_on_the_results": {"notes": ["Every transition is moved up by 1.49 eV, which makes the least direct gap 5.21 eV, as in HSE06. That is also its band gap.", "The transition across r²SCAN+rVV10's least direct gap, at a point near k = (0, 0, 0.17), is forbidden or nearly so: its Kane energy 2|p|²/m is under 0.01 eV. No transition at that point up to 3.0 eV higher has a mean Kane energy of 1 eV.", "The polarisations' onsets lie close together: their spread, from where one reaches 1 per μm to where all do, is 0.01 eV.", "Up to 12 eV, the mean ε₂, smoothed, has peaks of 1.4 at 7.2 eV, 1.8 at 9.8 eV and 2.3 at 10.7 eV.", "The onsets share the error of HSE06's gap. In our tests on crystals other than halides to which it gave 4 to 6 eV, HSE06 missed 14 measured band gaps by 0.4 eV on average, nearly always too narrow, and 28 edges of absorption by as much, either way.", "The remaining notes are on the crystal's structure and ground state.", "The crystal's relaxation moved far from the starting structure.", "Its volume ends 8% smaller than in the measured structure from which it began. The calculation leaves out thermal and zero-point expansion."]}, "run_times": {"this_property": ["HSE06 single point with band energies (57 atoms, 18 k-points, bands at 3 k-points): 71 s on 16 vCPUs (AMD EPYC).", "r²SCAN+rVV10 single point with independent-particle optics, 2 runs (57 atoms, 36 k-points): 30 s (1 k-point for the optics, 85 empty bands) and 5.3 min (133 empty bands) on 16 vCPUs (AMD EPYC).", "Together these used 1.9 vCPU-hours."]}}